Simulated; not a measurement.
{"formula": "MgTi2O5", "space_group": "Cmcm", "property": "the elastic constants, and the bulk, shear and Young's moduli, in a hybrid", "method": {"name": "small strains in a hybrid, starting from the crystal as relaxed in PBE0", "program": "dft", "run_in": "PBE0", "as_run": ["The DFT code strained the relaxed crystal in PBE0. Its stresses are corrected for a coarse k-mesh by runs of r²SCAN."], "in_general": "The crystal is strained slightly along each independent direction, in the hybrid that relaxed it and its own magnetic order. Each cell's atoms are relaxed on a coarse k-mesh, and r²SCAN's change of stress on a fine one corrects for that, except in a magnetic or correlated insulator, or where a strain nearly closes r²SCAN's gap. The moduli are Hill's means at 0 K. The DFT code relaxes the crystal and each strained cell's atoms, and gives the stresses. Our own scripts combine them and fit the constants.", "caveats": ["Real samples have Mg and Ti partly exchanged. This is the fully ordered structure."]}, "notes": ["The DFT code strained the relaxed crystal in PBE0. Its stresses are corrected for a coarse k-mesh by runs of r²SCAN."], "structure": {"cell": {"a": 3.716, "b": 9.701, "c": 10.001}, "sites": [["Mg", "4c", 0, 0.1953, 0.25], ["Ti", "8f", 0, 0.1327, 0.5671], ["O", "4c", 0, 0.7843, 0.25], ["O", "8f", 0, 0.046, 0.1122], ["O", "8f", 0, 0.3134, 0.0619]], "relaxed_in": "PBE0", "starting_structure": "a calculated one from the Materials Project"}, "values": {"bulk_modulus_in_GPa": 183, "shear_modulus_in_GPa": 82, "Young's_modulus_in_GPa": 214}, "notes_on_the_results": {"notes": ["Elastic constants in GPa (atoms relaxed under strains of about 1%, x along a and y in the plane of a and b): C₁₁ = 338, C₁₂ = 160, C₁₃ = 116, C₂₂ = 306, C₂₃ = 96.9, C₃₃ = 276, C₄₄ = 83.8, C₅₅ = 94.6, C₆₆ = 57.6.", "A polycrystal, by Hill's mean: bulk modulus 183 GPa, shear modulus 81.9 GPa, Young's modulus 214 GPa, Poisson's ratio 0.31.", "Held at the hybrid's lattice and not its own, and with its atoms relaxed, r²SCAN gives a bulk modulus of 184 GPa and a shear modulus of 79.6 GPa."]}, "run_times": {"this_calculation": ["r²SCAN relaxation in a fixed cell for the elastic constants, 7 runs (16 atoms, 108 k-points): from 17 s to 40 s (both of those: 6 steps) on 16 vCPUs, summing to 3.2 min.", "PBE0 relaxation in a fixed cell for the elastic constants, 6 runs (16 atoms, 24 k-points): from 61 s (4 steps) to 2.8 min (5 steps) on 16 vCPUs (AMD EPYC), summing to 12 min.", "r²SCAN single point for the elastic constants, 12 runs (16 atoms): from 3 s (24 k-points) to 24 s (108 k-points) on 4 vCPUs (AMD EPYC), summing to 2.1 min.", "Together these used 4.3 vCPU-hours."]}}